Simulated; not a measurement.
{"formula": "MgNi6Ga5", "space_group": "Cmmm", "property": "relaxed structure and formation energy", "method": {"name": "r²SCAN", "program": "dft", "known_error": "On alloys and other crystals with few anions or none in our tests, it missed measured formation enthalpies by 0.05 eV per atom and volumes by 1.5% on average. Its competing phases and elements may have used any of our builds. Put on one zero, their energies agreed within 0.13 meV per atom in nine of ten, but about one magnetic run in fifty ended in another state."}, "notes": ["A learned potential took the relaxation's first steps, and DFT finished it. No distortion of lower symmetry was looked for, except any that an order of spins or orbitals brings, so the crystal may be unstable against one.", "The hull is built from a list of measured and predicted phases of these elements, in the same method. Most of those were relaxed by a learned potential and then loosely by DFT, which in a few left the potential's cell as it was.", "In our tests the cohesive energies of 22 transition metals missed by 0.4 eV per atom on average, and a compound carries its elements' errors in proportion.", "The states at the Fermi level are averaged over about 0.1 eV.", "A label such as Ni1 counts that element's sites, in the structure's order.", "The formation energy is relative to hcp Mg, ferromagnetic fcc Ni and α-Ga.", "Our list of phases has no other structure of this formula, so none was compared."], "values": {"formation_energy_eV_per_atom": -0.359, "energy_above_hull_meV_per_atom": 26, "cohesive_energy_eV_per_atom": 4.01, "band_gap_eV": 0.0, "states_at_fermi_level_per_eV_per_atom": 0.43, "unenhanced_sommerfeld_coefficient_mJ_per_K2_per_mol_of_atoms": 1.01, "density_g_per_cm3": 8.26, "volume_Å3_per_atom": 12.15, "magnetic_order": "none", "dimensions_of_bonding": 3, "is_polar": false, "nearest_neighbours_Å": {"Ni–Ga": 2.44, "Mg–Ni": 2.56}, "neighbours": {"Mg": "8 Ni (4 at 2.56 and 4 at 2.61 Å) and 6 Ga (4 at 2.85 and 2 at 2.88 Å)", "Ni1": "6 Ga (2 at 2.44, 2 at 2.45 and 2 at 2.51 Å), 2 Mg at 2.56 Å and 1 Ni at 2.70 Å", "Ni2": "7 Ga at 2.44 to 2.59 Å, 1 Mg at 2.61 Å and 6 Ni at 2.76 to 2.98 Å", "Ga1": "8 Ni (4 at 2.45 and 4 at 2.59 Å), 2 Mg at 2.88 Å and 4 Ga at 2.88 Å", "Ga2": "8 Ni (2 at 2.50, 2 at 2.51 and 4 at 2.52 Å), 2 Mg at 2.85 Å and 2 Ga at 2.88 Å", "Ga3": "8 Ni (4 at 2.44 and 4 at 2.50 Å) and 6 Ga (4 at 2.88 and 2 at 2.94 Å)"}, "lowest_mixture_of_other_formulas": [{"formula": "Ni13Ga9", "space_group": "C2/m", "share_of_atoms": 0.458, "formation_energy_eV_per_atom": -0.376, "structure_is_from": "the Materials Project"}, {"formula": "NiGa", "space_group": "P6/mmm", "share_of_atoms": 0.292, "formation_energy_eV_per_atom": -0.402, "structure_is_by_analogy": true}, {"formula": "MgNiGa", "space_group": "Cmcm", "share_of_atoms": 0.25, "formation_energy_eV_per_atom": -0.383, "structure_is_from": "our own calculations"}], "energy_above_that_mixture_meV_per_atom": 26}, "structure": {"cell": {"a": 4.099, "b": 12.348, "c": 5.761}, "sites": [["Mg", "2a", 0, 0, 0], ["Ni", "4l", 0, 0.5, 0.2659], ["Ni", "8n", 0, 0.1748, 0.253], ["Ga", "2d", 0, 0, 0.5], ["Ga", "4i", 0, 0.3393, 0], ["Ga", "4j", 0, 0.3356, 0.5]], "relaxed_in": "r²SCAN", "before_relaxation": {"source": "a calculated one from the Alexandria database", "space_group": "Cmmm", "cell": {"a": 4.107, "b": 12.369, "c": 5.967}, "sites": [["Mg", "2a", 0, 0, 0], ["Ni", "4l", 0, 0.5, 0.2676], ["Ni", "8n", 0, 0.1741, 0.2527], ["Ga", "2d", 0, 0, 0.5], ["Ga", "4i", 0, 0.339, 0], ["Ga", "4j", 0, 0.3346, 0.5]]}}, "notes_on_the_results": {"notes": ["The NiGa in the mixture lies 41 meV per atom below a measured form, which is in space group Pm-3m (COD 1523760).", "The relaxed crystal is itself among the listed phases, one from Alexandria.", "No lower state came from starting with parallel spins."]}, "run_times": {"relaxation_and_ground_state": ["The learned potential PET-OMat, first guess at the structure, which DFT may not use (12 atoms): 10 s on 4 vCPUs (AMD EPYC).", "r²SCAN single point, 5 runs (12 atoms): from 15 s (216 k-points, light settings) to 26 s (576 k-points) on 4 vCPUs (AMD EPYC), summing to 99 s.", "r²SCAN relaxation (12 atoms, 270 k-points, 6 steps): 12 s on 16 vCPUs (AMD EPYC).", "r²SCAN single point with band energies (12 atoms, 320 k-points, bands at 256 k-points): 16 s on 16 vCPUs (AMD EPYC).", "Together these used 15 vCPU-minutes."]}}